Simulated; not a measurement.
{"formula": "MgV2O6", "space_group": "C2/c", "property": "lattice thermal conductivity", "of": {"temperature_K": 600}, "method": {"name": "the phonons' Boltzmann equation with three-phonon, four-phonon and isotope scattering, and wave-like tunnelling between branches, on forces from r²SCAN", "program": "The DFT code, phono3py 4.13 and FourPhonon 1.3, with our own scripts for the force constants", "known_error": "In our test of r²SCAN near 300 K on 7 crystals with such strongly damped phonons, it was typically a factor of 1.4 from the measured value, and mostly too low."}, "notes": ["The crystal is taken as perfectly ordered, and any mixing of its elements on one kind of site, as in a solid solution, would usually lower the conductivity, and greatly if their masses differ widely.", "The conductivity is a mean over directions, for the perfect lattice as it is at 0 K, whether or not that survives to this temperature.", "The force constants were fitted to the forces in 78 randomly displaced supercells, with Born charges found by perturbation theory with r²SCAN.", "The strongest bonds set the cubic forces' share, which says little of a loosely held atom.", "The carriers' medians are weighted by the heat that each mode carries, and that of the free path needn't be the product of the other two. These medians follow whichever modes still carry the heat, so more scattering can raise them.", "Branches are counted from the lowest at each wavevector.", "The phonons' mesh has 350 wavevectors, and a listed mode's share of the heat is that of all its equivalent wavevectors together. The modes nearest Γ also stand for the longer waves that the mesh misses, so their shares, and those of the lowest frequencies, depend on the mesh. The four-phonon rates are sampled at random, so the lifetime and share of a mode that is scattered mostly that way can be far off.", "Tunnelling between branches is in the conductivity, and is left out of the shares of the heat and of the medians.", "An element's sites are numbered in the order in which the structure lists them.", "Wavevectors q are in the reciprocal axes of the conventional cell.", "The remaining notes are on the crystal's structure and ground state.", "In our tests on thirteen oxides of pentavalent V, the gap in r²SCAN was from 13% narrower than the measured one to 30% wider, and more often wider."], "caution": "Some of these results are doubtful; see the notes after them.", "structure": {"cell": {"a": 10.004, "b": 8.972, "c": 5.789, "beta": 110.86}, "sites": [["Mg", "4e", 0, 0.0859, 0.25], ["V", "8f", 0.2037, 0.4102, 0.2461], ["O", "8f", 0.117, 0.0781, 0.6381], ["O", "8f", 0.1387, 0.4915, 0.9492], ["O", "8f", 0.1484, 0.2371, 0.2272]], "relaxed_in": "r²SCAN", "starting_structure": "a guess, made by putting other elements into another crystal's structure, and relaxing or resizing it with learned potentials"}, "values": {"conductivity_W_per_m_K": 2.0, "conductivity_by_axis_W_per_m_K": {"a": 1.8, "b": 1.7, "c": 2.7}, "principal_conductivities_W_per_m_K": [1.6, 1.7, 2.7], "isotopically_pure_conductivity_W_per_m_K": 2.0, "conductivity_in_100_nm_grains_W_per_m_K": 1.9, "conductivity_by_axis_within_one_100_nm_grain_W_per_m_K": {"a": 1.7, "b": 1.6, "c": 2.6}, "frequency_below_which_heat_is_carried_in_100_nm_grains_cm-1": {"50%": 132, "90%": 779}, "percent_of_heat_by_the_lowest_three_branches_in_100_nm_grains": 39, "lattice_thermal_diffusivity_mm2_per_s": 0.72, "isochoric_heat_capacity_MJ_per_m3_K": 2.75, "heat_carriers": {"median_free_path_nm": 1.8, "median_speed_km_per_s": 2.9, "median_lifetime_ps": 0.68, "percent_of_heat_capacity_that_carries_half_the_heat": 3.8}, "frequency_below_which_heat_is_carried_cm-1": {"50%": 115, "90%": 776}, "percent_of_heat_by_frequency_cm-1": {"0 to 100": 47, "100 to 200": 20, "200 to 300": 7, "300 to 400": 3, "400 to 500": 0, "500 to 600": 3, "600 to 700": 1, "700 to 800": 9, "800 to 900": 5, "over 900": 3}, "percent_of_heat_by_branch": {"1": 15, "2": 17, "3": 12, "4": 3, "5": 4, "6": 2, "7 to 54": 48}, "modes_that_carry_the_most_heat": [{"branch": 3, "at": "q = (0, 1/5, 0)", "equivalent_wavevectors": 2, "frequency_cm-1": 38, "speed_km_per_s": 4.8, "lifetime_ps": 8.1, "percent_of_heat": 2.5}, {"branch": 2, "at": "q = (0, 0, 1/7)", "equivalent_wavevectors": 2, "frequency_cm-1": 28, "speed_km_per_s": 3.3, "lifetime_ps": 14, "percent_of_heat": 2.4}, {"branch": 3, "at": "q = (1/5, 0, 0)", "equivalent_wavevectors": 2, "frequency_cm-1": 41, "speed_km_per_s": 5.6, "lifetime_ps": 5.5, "percent_of_heat": 2.2}, {"branch": 2, "at": "q = (1/5, 1/5, 0)", "equivalent_wavevectors": 4, "frequency_cm-1": 33, "speed_km_per_s": 3.1, "lifetime_ps": 7.9, "percent_of_heat": 1.7}, {"branch": 1, "at": "q = (1/5, 0, 0)", "equivalent_wavevectors": 2, "frequency_cm-1": 24, "speed_km_per_s": 3.2, "lifetime_ps": 10, "percent_of_heat": 1.3}, {"branch": 3, "at": "q = (1/5, 0, −1/7)", "equivalent_wavevectors": 2, "frequency_cm-1": 49, "speed_km_per_s": 4.6, "lifetime_ps": 4.0, "percent_of_heat": 1.3}, {"branch": 1, "at": "q = (0, 1/5, 0)", "equivalent_wavevectors": 2, "frequency_cm-1": 22, "speed_km_per_s": 2.6, "lifetime_ps": 14, "percent_of_heat": 1.3}, {"branch": 1, "at": "q = (1/5, 1/5, 0)", "equivalent_wavevectors": 4, "frequency_cm-1": 30, "speed_km_per_s": 2.8, "lifetime_ps": 6.8, "percent_of_heat": 1.2}], "heat_capacity_weighted_anharmonic_linewidth_percent_of_frequency": 6.7, "that_linewidth_without_four_phonon_scattering_percent": 4.0, "cubic_forces_at_classical_thermal_displacements_percent_of_harmonic": 22, "four_phonon_percent_of_heat_carrying_phonons_scattering": 41, "tunnelling_percent_of_conductivity": 37}, "ground_state": {"method": "r²SCAN", "program": "dft", "energy_above_hull_meV_per_atom": 0, "magnetic_order": "none"}, "notes_on_the_results": {"notes": ["The direction of the lowest principal value lies 6° from the normal to b and c.", "The conductivity would be 57% higher without four-phonon scattering, and unchanged in the relaxation-time approximation.", "Our own correction for the longest sound waves, which phono3py's mesh samples poorly, gives 6% of the conductivity.", "The grains' walls are taken to scatter every phonon. The conductivity in grains includes 0.73 W/(m K) of tunnelling, which was calculated again with the walls' scattering added to the modes' widths. The values by axis within one grain include tunnelling.", "Tunnelling isn't calculated again for the mean values without four-phonon scattering and with one isotope of each element, but is held at 0.73 W/(m K).", "By the fitted force constants, the lowest optical mode at Γ is 72 cm⁻¹, with 56% of its kinetic energy on O (37% on O3 and 17% on O2) and 44% on V; and the lowest mode of the waves that double the cell, at the zone-boundary point q = (1, 0, 0), is 31 cm⁻¹, with 57% of its kinetic energy on O (30% on O3 and 22% on O2) and 43% on V. Under 40 cm⁻¹ the fit can be off by tens of cm⁻¹, and can hide a weak instability. A mode can be low because its atoms are heavy, so these shares needn't show which atom is held most loosely.", "At 600 K its phonons are strongly damped. Heat then also shifts their frequencies, which is left out, and can change the value by a third or more.", "A separate calculation of its harmonic spectrum, by frozen waves, found no imaginary mode at its own wavevectors."]}, "run_times": {"this_property": ["Drawing of randomly displaced supercells: 2 s on 4 vCPUs (Intel Xeon).", "r²SCAN single point, 20 runs: from 21 s (54 atoms, 4 k-points) to 32 s (90 atoms, 2 k-points) on 4 vCPUs (AMD EPYC), summing to 9.2 min.", "r²SCAN single point, 62 runs: from 8 s (72 atoms, 4 k-points) to 34 s (90 atoms, 6 k-points) on 16 vCPUs, summing to 16 min.", "r²SCAN DFPT permittivity and Born charges with their ground state (18 atoms, 36 k-points, further k-points of its own for the field's response): 11 s on 16 vCPUs (AMD EPYC).", "phono3py and FourPhonon, phonon Boltzmann transport with three-phonon scattering and randomly sampled four-phonon processes, after a fit of force constants to given forces (18 atoms, 350 three-phonon q-points): 3.9 min on 16 vCPUs (Intel Xeon).", "Together these used 5.9 vCPU-hours."]}}